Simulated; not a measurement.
{"property": "binding energies and charge levels of a defect pair", "host": "hafnon, HfSiO₄", "formula": "HfSiO4", "space_group": "I4_1/amd", "defect": "Si on a site of Hf next to Y on a site of Hf", "symbol": "Si_Hf–Y_Hf", "method": "The defects' values and the gaps are calculated by DFT, and not measured. The main ones are the hybrid HSE06's, with PBE0's and r²SCAN's beside them where those were obtained. The program is the DFT code, a plane-wave PAW code, at 420 eV, with one mean-value k-point in each supercell. In every functional the cell is held at r²SCAN's lattice, and the host's sites and the distances between them are r²SCAN's. At each charge r²SCAN relaxed many starts in the small cell (sites, bonds made or broken, spins and random moves), and the best of those in the main cell. HSE06 then relaxed the best few at the charges that might be stable, with further starts where a carrier might settle on one atom. PBE0, whose gap is wider, relaxed HSE06's lowest states again. Charged cells have Kumagai and Oba's correction (Phys. Rev. B 89, 195205), by our own code, with the static permittivity. Band edges are the perfect crystal's in the same functional, a hybrid's from a coarse mesh plus r²SCAN's change to a fine one, and they aren't shifted to the measured gap. As a check of the size, r²SCAN's lowest structures were relaxed again in the large cell. There is no spin–orbit coupling, dispersion term or vibrational energy. Each run's spin is collinear and fixed. Open shells with no net spin were tried only on dangling bonds in a covalent crystal, or where some moments had turned over by themselves. Holes on separate anions were mostly tried only with parallel spins, so their net spin is undecided.", "known_error": "Against 60 measured levels of pairs, most of them in Si and none a deep one in an oxide, this method's HSE06 missed by 0.09 eV on average and by at most 0.42, so close levels or spins may be in the wrong order, and 14 of the 60 came out metastable or at or beyond a band's edge. Against 18 measured binding energies HSE06 missed by 0.21 eV on average and by at most 0.74, nearly always binding too strongly. Other functionals' values weren't checked against measurements. Levels in wide-gap oxides and nitrides are probably less sure, since they move with the share of exact exchange. The large cell moved about 95% of r²SCAN's levels and bindings by 0.09 eV or less, though it tends to move a layered host's further. Searching 61 defects again, with three times the random moves, found a lower state in HSE06 for 5 of them, by 0.2 to 0.5 eV, and at 7 of 183 stable charges.", "definitions": "The two parts are nearest neighbours of their kinds of site, and an interstitial lies beside its partner or on an atom beside it. A binding energy is the separate parts' energy less the pair's, so it's positive where they attract. At a fixed charge the parts share it in the cheapest way that their counted states allow, which may leave a hole (h⁺) or an electron (e⁻) to the crystal. At a given Fermi level each has its own stable charge, and electrons come and go at that level. A neutral defect is the lowest of its neutral state and its charged ones with their carriers given to the crystal, at the band's edge or self-trapped. Each charge has the lowest sites, shape and spin that were found for it, so a level may join states on unlike sites. Levels are thermodynamic. Stable charges, structures and unlabelled values are HSE06's. A level at or just beyond an edge is of a localised state, and may lie inside the real gap, above all where HSE06's is too narrow. Another functional's values are for the same charges, from its own valence band, and may lie outside its own gap. They're left out where no such state was obtained in it, or its lowest isn't counted. A state isn't counted if a carrier has over 30% of its weight spread on the far half of the atoms, so shallow, hydrogen-like levels are missing, and such a donor or acceptor shows as charged across the gap. Nor is one in which the host breaks down at an extreme charge, by joining its anions with more holes than the parts bring or by further atoms leaving their sites, though most that have a milder charge's shape do count, as do most pairs with v_O at +2. Such states weren't searched in full. A state's energy is its cell's less the perfect cell's, with its electrons exchanged at the valence band's top and no reservoir for its atoms. Its nearest atoms are in Å from its middle. An atom's moment is the spin in its share of the cell, which can be a neighbour's dangling bond's. A small v is a vacancy.", "notes_with_values_in_HSE06_unless_they_name_another_method": ["Some of these results are doubtful; see the notes after them."], "band_gap_eV": {"HSE06": 7.24, "PBE0": 8.02, "r2SCAN": 6.0}, "binding_energies": {"at_fixed_charge": [{"reaction": "Si_Hf(+2) + Y_Hf(-1) → Si_Hf–Y_Hf(+1)", "binding_eV": {"HSE06": 0.85, "PBE0": 0.85, "r2SCAN": 0.73, "r2SCAN_in_the_large_cell": 0.75}}, {"reaction": "Si_Hf(+1) + Y_Hf(-1) → Si_Hf–Y_Hf(0)", "binding_eV": {"HSE06": 0.64, "PBE0": 0.64, "r2SCAN": 0.42, "r2SCAN_in_the_large_cell": 0.41}}, {"reaction": "Si_Hf(0) + Y_Hf(-1) → Si_Hf–Y_Hf(-1)", "binding_eV": {"HSE06": 0.11, "PBE0": 0.11, "r2SCAN": 0.1, "r2SCAN_in_the_large_cell": 0.09}}, {"reaction": "Si_Hf(-1) + Y_Hf(-1) → Si_Hf–Y_Hf(-2)", "binding_eV": {"HSE06": 0.07, "PBE0": 0.07, "r2SCAN": 0.07, "r2SCAN_in_the_large_cell": 0.1}}, {"reaction": "Si_Hf(-2) + Y_Hf(-1) → Si_Hf–Y_Hf(-3)", "binding_eV": {"HSE06": -0.39, "PBE0": -0.39, "r2SCAN": -0.35, "r2SCAN_in_the_large_cell": -0.34}}], "by_fermi_level_in_HSE06": [{"fermi_level": "the valence band's top", "reaction": "Si_Hf(+2) + Y_Hf(0) + e⁻ → Si_Hf–Y_Hf(+1)", "doubt": "Undecided, since in HSE06 it would move by +0.6 eV with the rearranged states that aren't counted.", "binding_eV": {"HSE06": 0.54}}, {"fermi_level": "mid-gap", "reaction": "Si_Hf(0) + Y_Hf(-1) → Si_Hf–Y_Hf(-1)", "binding_eV": {"HSE06": 0.11}}, {"fermi_level": "the conduction band's bottom", "reaction": "Si_Hf(-2) + Y_Hf(-1) → Si_Hf–Y_Hf(-3)", "binding_eV": {"HSE06": -0.39}}], "between_neutral_defects_in_HSE06": {"binding_eV": {"HSE06": 0.94}, "with_their_carriers_in_the_crystal": []}}, "stable_charges_in_HSE06": [1, 0, -1, -2, -3], "charge_transition_levels": [{"transition": "(+1/0)", "above_valence_band_eV": {"HSE06": 0.6, "PBE0": 0.98, "r2SCAN": -0.01, "r2SCAN_in_the_large_cell": 0.01}, "below_conduction_band_in_HSE06_eV": 6.64}, {"transition": "(0/-1)", "above_valence_band_eV": {"HSE06": 1.13, "PBE0": 1.52, "r2SCAN": 0.4, "r2SCAN_in_the_large_cell": 0.41}, "below_conduction_band_in_HSE06_eV": 6.11}, {"transition": "(-1/-2)", "above_valence_band_eV": {"HSE06": 5.24, "PBE0": 5.63, "r2SCAN": 4.36, "r2SCAN_in_the_large_cell": 4.33}, "below_conduction_band_in_HSE06_eV": 2.0}, {"transition": "(-2/-3)", "above_valence_band_eV": {"HSE06": 5.85, "PBE0": 6.25, "r2SCAN": 5.21, "r2SCAN_in_the_large_cell": 5.2}, "below_conduction_band_in_HSE06_eV": 1.39}], "parts_alone": {"Si_Hf": {"stable_charges_in_HSE06": [2, 1, 0, -1, -2], "charge_transition_levels": [{"transition": "(+2/+1)", "above_valence_band_eV": {"HSE06": 0.39, "PBE0": 0.78, "r2SCAN": -0.32, "r2SCAN_in_the_large_cell": -0.33}, "below_conduction_band_in_HSE06_eV": 6.85}, {"transition": "(+1/0)", "above_valence_band_eV": {"HSE06": 0.61, "PBE0": 0.99, "r2SCAN": 0.08, "r2SCAN_in_the_large_cell": 0.09}, "below_conduction_band_in_HSE06_eV": 6.63}, {"transition": "(0/-1)", "above_valence_band_eV": {"HSE06": 5.2, "PBE0": 5.59, "r2SCAN": 4.33, "r2SCAN_in_the_large_cell": 4.34}, "below_conduction_band_in_HSE06_eV": 2.04}, {"transition": "(-1/-2)", "above_valence_band_eV": {"HSE06": 5.39, "PBE0": 5.79, "r2SCAN": 4.79, "r2SCAN_in_the_large_cell": 4.76}, "below_conduction_band_in_HSE06_eV": 1.85}]}, "Y_Hf": {"stable_charges_in_HSE06": [0, -1], "charge_transition_levels": [{"transition": "(0/-1)", "above_valence_band_eV": {"HSE06": 0.31, "PBE0": 0.68}, "below_conduction_band_in_HSE06_eV": 6.93}]}}, "states": [{"method": "HSE06", "charge": 2, "stable_for_fermi_levels_eV": null, "net_spin_μB": 3, "structure": "One Y lies 0.34 Å from an 8-fold site of Hf, with 8 O at 2.07 to 2.66 Å. One Si lies between the sites, with 4 O at 1.60 to 1.70 Å. An 8-fold site of Hf is empty, 3.91 Å from the Y and 1.85 Å from the Si. Those two atoms are 2.76 Å apart. Its largest moments, in μB, are 0.90 on O, 0.89 on O and 0.82 on O.", "energy_eV": {"HSE06": 26964.85}, "of_which_Kumagai_Oba_correction_eV": 0.034}, {"method": "HSE06", "charge": 1, "stable_for_fermi_levels_eV": [0.0, 0.6], "net_spin_μB": 2, "structure": "One Si lies 0.78 Å from an 8-fold site of Hf, with 5 O at 1.70 to 1.82 Å and 1 Si at 2.49 Å. One Y lies on an 8-fold site of Hf, with 8 O at 2.19 to 2.56 Å. Those two atoms are 3.81 Å apart. Its largest moments, in μB, are 0.88 on O and 0.76 on O.", "energy_eV": {"HSE06": 26964.796}, "of_which_Kumagai_Oba_correction_eV": -0.088, "nearest_atoms": ["Si 0.00 -1.85 -0.44", "Y 0.00 1.85 0.44", "O 0.03 -2.77 0.99", "O 0.01 -3.31 -1.40", "O -1.73 -1.56 -0.60", "O 1.75 -1.55 -0.66", "O 0.03 -0.47 0.74", "O -2.15 1.82 -0.01", "O 2.15 1.83 -0.03", "O 0.00 4.04 0.80", "O -1.24 1.84 2.42", "O 1.26 1.83 2.41", "O 0.03 3.10 -1.58", "Si 0.03 -1.47 2.02", "O 0.10 0.54 -1.75", "O 1.31 -1.55 -3.27"], "next_state_found": {"method": "HSE06", "higher_by_eV": {"HSE06": 0.64}, "net_spin_μB": 2, "structure": "One Y lies 0.33 Å from an 8-fold site of Hf, with 8 O at 2.07 to 2.64 Å. One Si lies between the sites, with 4 O at 1.60 to 1.71 Å. An 8-fold site of Hf is empty, 3.90 Å from the Y and 1.83 Å from the Si. Those two atoms are 2.76 Å apart. Its largest moments, in μB, are 0.88 on O and 0.88 on O."}}, {"method": "HSE06", "charge": 0, "stable_for_fermi_levels_eV": [0.6, 1.13], "net_spin_μB": 1, "structure": "One Si lies 0.77 Å from an 8-fold site of Hf, with 5 O at 1.71 to 1.83 Å and 1 Si at 2.50 Å. One Y lies on an 8-fold site of Hf, with 8 O at 2.20 to 2.50 Å. Those two atoms are 3.80 Å apart. Its largest moments, in μB, are 0.87 on O.", "energy_eV": {"HSE06": 26965.393}, "of_which_Kumagai_Oba_correction_eV": 0, "nearest_atoms": ["Si 0.00 -1.85 -0.44", "Y 0.00 1.85 0.44", "O 0.01 -2.77 1.00", "O 0.00 -3.32 -1.38", "O -1.73 -1.56 -0.60", "O 1.74 -1.56 -0.60", "O 0.01 -0.47 0.76", "O 2.15 1.82 -0.02", "O -2.16 1.82 -0.01", "O -0.02 4.03 0.80", "O 1.25 1.83 2.42", "O -1.25 1.84 2.42", "O 0.00 3.11 -1.58", "O 0.00 0.56 -1.70", "Si 0.01 -1.47 2.03"], "next_state_found": {"method": "HSE06", "higher_by_eV": {"HSE06": 0.18}, "net_spin_μB": 1, "structure": "One Si lies 0.67 Å from an 8-fold site of Hf, with 5 O at 1.73 to 1.86 Å and 1 Si at 2.52 Å. One Y lies on an 8-fold site of Hf, with 8 O at 2.19 to 2.54 Å. Those two atoms are 3.93 Å apart. Its largest moments, in μB, are 0.78 on O."}}, {"method": "HSE06", "charge": -1, "stable_for_fermi_levels_eV": [1.13, 5.24], "net_spin_μB": 0, "structure": "One Si lies 0.63 Å from an 8-fold site of Hf, with 5 O at 1.71 to 1.96 Å and 1 Si at 2.57 Å. One Y lies on an 8-fold site of Hf, with 8 O at 2.17 to 2.49 Å. Those two atoms are 3.23 Å apart.", "energy_eV": {"HSE06": 26966.526}, "of_which_Kumagai_Oba_correction_eV": 0.355, "nearest_atoms": ["Si 0.00 1.54 -0.49", "Y 0.00 -1.54 0.49", "O -0.01 0.66 0.97", "O -1.76 1.76 -0.58", "O 1.75 1.75 -0.58", "O 0.00 0.03 -1.44", "O 0.00 2.97 0.84", "O 0.01 -3.68 0.82", "O -2.17 -1.46 0.05", "O 2.18 -1.46 0.05", "O 0.00 -2.57 -1.55", "O 1.26 -1.50 2.47", "O -1.26 -1.49 2.47", "O 0.00 3.86 -1.42", "Si 0.00 1.88 2.05"], "next_state_found": {"method": "HSE06", "higher_by_eV": {"HSE06": 0.17}, "net_spin_μB": 0, "structure": "One Si lies 0.48 Å from an 8-fold site of Hf, with 5 O at 1.72 to 1.85 Å. One Y lies on an 8-fold site of Hf, with 8 O at 2.21 to 2.44 Å. Those two atoms are 3.47 Å apart."}}, {"method": "HSE06", "charge": -2, "stable_for_fermi_levels_eV": [5.24, 5.85], "net_spin_μB": 1, "structure": "One Si lies 0.59 Å from an 8-fold site of Hf, with 3 O at 1.70 to 1.74 Å. One Y lies on an 8-fold site of Hf, with 8 O at 2.18 to 2.39 Å. Those two atoms are 3.20 Å apart. Its largest moments, in μB, are 0.62 on Si.", "energy_eV": {"HSE06": 26971.769}, "of_which_Kumagai_Oba_correction_eV": 0.972, "nearest_atoms": ["Si 0.16 1.45 -0.67", "Y -0.16 -1.45 0.67", "O -0.03 -0.12 -1.31", "O -0.07 0.85 0.96", "O 1.87 1.74 -0.46", "O -0.15 -3.60 1.01", "O -2.33 -1.37 0.23", "O 2.02 -1.39 0.23", "O -1.41 -1.38 2.63", "O 1.09 -1.39 2.64", "O -0.16 -2.62 -1.37", "O 1.12 1.86 -2.89", "O -2.29 1.82 -0.49", "O -0.12 3.31 1.28", "O -0.13 4.09 -1.22", "Si -0.15 2.00 2.13", "O -1.49 1.87 -3.00"]}, {"method": "HSE06", "charge": -3, "stable_for_fermi_levels_eV": [5.85, 7.24], "net_spin_μB": 0, "structure": "One Si lies 0.42 Å from an 8-fold site of Hf, with 3 O at 1.84 to 1.99 Å. One Y lies on an 8-fold site of Hf, with 8 O at 2.21 to 2.41 Å. Those two atoms are 3.27 Å apart.", "energy_eV": {"HSE06": 26977.616}, "of_which_Kumagai_Oba_correction_eV": 1.868, "nearest_atoms": ["Si 0.09 1.48 -0.68", "Y -0.09 -1.48 0.68", "O 0.04 -0.27 -1.27", "O -0.01 0.74 1.07", "O 2.06 1.65 -0.46", "O -0.09 -3.66 1.05", "O 2.11 -1.48 0.28", "O -2.27 -1.45 0.27", "O 1.17 -1.48 2.68", "O -1.35 -1.46 2.68", "O -0.11 -2.75 -1.36", "O -2.33 1.74 -0.46", "O 1.25 1.80 -2.98", "O -0.08 4.11 -1.18", "O -0.08 3.26 1.37", "O -1.44 1.81 -3.00", "Si -0.09 1.91 2.18"]}, {"method": "HSE06", "charge": -5, "stable_for_fermi_levels_eV": null, "net_spin_μB": 0, "structure": "One Y lies on an 8-fold site of Hf, with 8 O at 2.07 to 2.43 Å. One Si lies 0.61 Å from an 8-fold site of Hf, with 3 O at 1.78 to 1.96 Å. Those two atoms are 3.40 Å apart. Of the host's other atoms, these have drawn together: Si–Si from 3.61 to 2.36 Å. Of the host's other atoms, these have drawn apart: Si–O from 1.62 to 2.72 Å.", "energy_eV": {"HSE06": 26992.539}, "of_which_Kumagai_Oba_correction_eV": 4.337}], "search": {"charges_tried": [-7, -6, -5, -4, -3, -2, -1, 0, 1, 2], "r2SCAN_relaxations_in_the_small_cell": 434, "r2SCAN_relaxations_in_the_main_cell": 50, "HSE06_relaxations": 29}, "host_crystal": {"lattice": "relaxed in r²SCAN", "primitive_cell_Å": ["3.2908 3.2908 2.9857", "-3.2908 -3.2908 2.9857", "3.2908 -3.2908 -2.9857"], "atoms_Å": ["Hf 0.0000 -1.6454 0.7464", "Hf 3.2908 -1.6454 2.2393", "Si 3.2908 -1.6454 -0.7464", "Si 0.0000 -1.6454 3.7321", "O 3.2908 -2.8605 -1.8219", "O 0.0000 -0.4302 4.8076", "O 1.2151 -1.6454 2.6566", "O 2.0756 -1.6454 0.3291", "O 0.0000 -3.7210 1.1637", "O 3.2908 0.4302 1.8219", "O -1.2151 -1.6454 2.6566", "O 4.5059 -1.6454 0.3291"], "static_permittivity_in_r2SCAN_xx_yy_zz": [11.6, 11.6, 11.6], "supercells": {"small": {"atoms": 96, "nearest_image_Å": 11.1}, "main": {"atoms": 180, "nearest_image_Å": 13.7, "matrix": [[3, 1, 1], [-1, 0, 2], [-2, -3, -2]], "k_point": [0.23, -0.23, 0.25]}, "large": {"atoms": 360, "nearest_image_Å": 15.9}}}, "notes_on_the_results": {"notes_with_values_in_HSE06_unless_they_name_another_method": ["Si_Hf–Y_Hf(+1) has a state in which atoms of the host have joined or left their sites to take the further holes, which isn't counted. It would lie under the less positive charges for a Fermi level below 1.25 eV. The state that is given lies 0.77 eV above it.", "Si_Hf–Y_Hf(+2) has a state in which atoms of the host have joined or left their sites to take the further holes, which isn't counted. It would lie under the less positive charges for a Fermi level below 0.97 eV.", "As the cell gives it, Si_Hf would also take the charge -4 within 0.3 eV of the conduction band. That isn't counted, as those electrons may be the host's own, and so may those of any level as near to that band.", "Si_Hf(-6) has a state in which atoms of the host have left their sites to take the further electrons, which isn't counted. It would lie under the more positive charges for a Fermi level above 7.22 eV.", "Si_Hf(+2) has a state in which atoms of the host have joined or left their sites to take the further holes, which isn't counted. It would lie under the less positive charges for a Fermi level below 0.88 eV. The state that is given lies 0.77 eV above it.", "As the cell gives it, Y_Hf would also take the charge -3 within 0.3 eV of the conduction band. That isn't counted, as those electrons may be the host's own, and so may those of any level as near to that band.", "Y_Hf(-3) has a state in which atoms of the host have left their sites to take the further electrons, which isn't counted. It would lie under the more positive charges for a Fermi level above 7.15 eV."]}, "run_times": ["search of many r²SCAN relaxations, four at a time, in the small cell, 12 runs (96 atoms): 992 to 3,274 s each on 16 vCPUs (AMD EPYC).", "r²SCAN relaxation, in the main cell, 51 runs: 76 to 794 s each on 8 vCPUs (AMD EPYC, Intel Xeon).", "HSE06 band edges, in the primitive cell (12 atoms): 20 s on 32 vCPUs (AMD EPYC).", "r²SCAN band edges, in the primitive cell, 2 runs (12 atoms): 6 to 15 s each on 32 vCPUs (AMD EPYC).", "HSE06 relaxation, in the main cell, 30 runs: 7 to 41 s each on one H100.", "r²SCAN relaxation, in the large cell, 7 runs: 5 to 16 s each on one H100.", "PBE0 relaxation, in the main cell, 7 runs: 6 to 22 s each on one H100.", "PBE0 band edges, in the primitive cell (12 atoms): 15 s on 32 vCPUs (AMD EPYC)."]}